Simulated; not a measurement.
{"formula": "Ba3In2Si3", "space_group": "Cmcm", "property": "electric field gradients and quadrupole couplings", "method": {"name": "r²SCAN", "program": "dft", "known_error": "In our tests on 74 crystals, 83 quadrupole couplings of various elements lay typically 10% from the measured ones, and within 25% four times in five, though small ones can be far off."}, "notes": ["The gradients are for atoms at rest. Vzz is the tensor's principal value of largest size. A coupling is the size of eQVzz/h, for the isotope's tabulated quadrupole moment Q (Stone, IAEA, INDC(NDS)-0833, 2021). A site's number counts its element's sites in the structure's order.", "Spin–orbit coupling is left out, which can move the gradients at and beside In. In our tests it moved some heavy elements' by next to nothing, and Bi's in Bi₂Se₃ by over half."], "caution": "Some of these results are doubtful; see the notes after them.", "values": {"sites": {"Ba1": {"Vzz_1e21_V_per_m2": -11.0, "asymmetry": 0.47, "isotope": "137Ba", "quadrupole_coupling_size_MHz": 62.6, "highest_NQR_line_MHz": 32.4}, "Ba2": {"Vzz_1e21_V_per_m2": 8.2, "asymmetry": 0.99, "isotope": "137Ba", "quadrupole_coupling_size_MHz": 46.8, "highest_NQR_line_MHz": 26.9}, "In": {"Vzz_1e21_V_per_m2": 3.61, "asymmetry": 0.27, "Vzz_axis": "at 84° to its shortest bond (to Si)", "isotope": "115In", "quadrupole_coupling_size_MHz": 67.4, "highest_NQR_line_MHz": 11.2}, "Si1": {"Vzz_1e21_V_per_m2": -5.09, "asymmetry": 0.29}, "Si2": {"Vzz_1e21_V_per_m2": 1.77, "asymmetry": 0.53}}}, "structure": {"cell": {"a": 4.684, "b": 13.062, "c": 15.827}, "sites": [["Ba", "4c", 0, 0.1545, 0.25], ["Ba", "8f", 0, 0.4347, 0.1057], ["In", "8f", 0, 0.2613, 0.5934], ["Si", "4c", 0, 0.8475, 0.25], ["Si", "8f", 0, 0.1391, 0.0477]], "relaxed_in": "r²SCAN", "starting_structure": "a guess, made by putting other elements into a known structure and scaling its cell"}, "ground_state": {"method": "r²SCAN", "program": "dft", "energy_above_hull_meV_per_atom": 128, "magnetic_order": "none"}, "notes_on_the_results": {"notes": ["By Löwdin's projections, In's p orbital along the axis of Vzz holds 0.65 electrons, and the two across it 0.67 each on average. These counts move charge from anions to cations, so they compare only between sites with like neighbours, and to about 0.03 electron. In our tests an imbalance of under 0.2 electron followed the gradient poorly.", "At Ba1, Ba2, Si1 and Si2, a coarser mesh of k-points may change the gradient by up to a quarter, or by 0.04 × 10²¹ V/m² where it is small.", "Where the asymmetry is near 1, Vzz's sign and axis say little."]}, "run_times": {"this_property": ["r²SCAN single point with electric field gradients, 2 runs (16 atoms): 15 s (192 k-points) and 21 s (450 k-points) on 16 vCPUs (AMD EPYC).", "r²SCAN single point (16 atoms, 192 k-points): 13 s on 16 vCPUs (AMD EPYC).", "Together these used 13 vCPU-minutes."]}}